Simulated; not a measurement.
{"formula": "PuP4O12", "space_group": "P-1", "property": "band gap", "method": {"name": "HSE06, without phonons or spin–orbit coupling", "program": "dft", "known_error": "We have no test on such magnets, and in our tests on four magnetic dioxides of actinides HSE06 missed the measured gap by 0.3 eV on average."}, "notes": ["The least direct gap is taken within one spin.", "HSE06's band edges were sought on its k-mesh, at points where the ground state's bands lie at or near their edges, and where its own levels pointed to a narrower gap. So a place that symmetry doesn't fix is usually taken from those bands, and is only rough.", "Spin–orbit coupling, which is left out, splits a partly filled f shell, and may change this gap markedly.", "Coordinates of k are in the reciprocal axes of the conventional cell.", "The remaining notes are on the crystal's structure and ground state.", "A partly filled 5f shell has several states in r²SCAN, and a calculation can end in one that is up to 0.1 eV per atom above the lowest, with another gap and another ranking of the magnetic orders. An order of the 5f electrons can distort a crystal far more here than it really does: in our tests it strained a cubic one by 3.5%.", "r²SCAN puts the filled 5f levels of plutonium too high and the empty ones too low, so the real gap may be much wider than r²SCAN's, as it was by 1.5 to 2 eV in our tests of three dioxides.", "r²SCAN can choose the wrong magnetic order, or give one to a crystal that really has none."], "caution": "The crystal's structure or ground state is in some doubt; see the notes after the results.", "structure": {"cell": {"a": 8.264, "b": 8.385, "c": 8.63, "alpha": 117.99, "beta": 118.33, "gamma": 90.44}, "sites": [["Pu", "2i", 0.2238, 0.2218, 0.4338], ["P", "2i", 0.0347, 0.4896, 0.7719], ["P", "2i", 0.2592, 0.7427, 0.2233], ["P", "2i", 0.2644, 0.0131, 0.7546], ["P", "2i", 0.4961, 0.7391, 0.7792], ["O", "2i", 0.0555, 0.3666, 0.2601], ["O", "2i", 0.086, 0.3652, 0.6224], ["O", "2i", 0.0919, 0.6421, 0.2178], ["O", "2i", 0.0926, 0.9749, 0.7614], ["O", "2i", 0.2198, 0.9163, 0.2263], ["O", "2i", 0.2256, 0.5916, 0.0007], ["O", "2i", 0.2538, 0.0782, 0.6183], ["O", "2i", 0.3332, 0.8278, 0.692], ["O", "2i", 0.3371, 0.2133, 0.2303], ["O", "2i", 0.3993, 0.5347, 0.6697], ["O", "2i", 0.444, 0.1632, 0.9846], ["O", "2i", 0.4494, 0.758, 0.3861]], "relaxed_in": "r²SCAN", "starting_structure": "a guess, made by putting other elements into another crystal's structure, and relaxing or resizing it with learned potentials"}, "values": {"band_gap_eV": 3.33, "gap_type": "indirect, but nearly direct", "valence_top_at": "zone-boundary point k = (0, 0.5, 0)", "conduction_bottom_at": "zone-boundary point k = (0, 0, 0.5)", "least_direct_gap_eV": 3.34, "least_direct_gap_at": "near k = (0, 0.67, −0.33)", "band_gap_with_spin_orbit_eV": null}, "ground_state": {"method": "r²SCAN", "program": "dft", "energy_above_hull_meV_per_atom": 0, "band_gap_eV": 1.64, "band_gap_with_spin_orbit_eV": 1.63, "magnetic_order": "ferromagnetic", "kind_of_order_is_decided_in_this_method": false}, "notes_on_the_results": {"notes": ["Both edges belong to the majority spin.", "HSE06 with spin–orbit coupling isn't set up here for magnets. The change that the coupling makes in r²SCAN would leave a gap of 3.33 eV, but what it does to this partly filled shell there needn't hold in HSE06.", "The remaining notes are on the crystal's structure and ground state.", "The crystal's relaxation began in space group C2/m with 34 atoms in the primitive cell, and didn't keep that symmetry.", "The ground state's moments on plutonium are the spins alone, without the orbital moments that spin–orbit coupling brings. The real moments on plutonium, and their order, may be quite different, or they may vanish.", "The magnetic order is undecided, since the lowest states are too close to rank with confidence.", "The gap depends on the order: in r²SCAN and on the same k-points, another state, with opposed spins and no net moment, has a gap that is 0.13 eV wider."]}, "run_times": {"this_property": ["HSE06 single point with band energies, 2 runs (34 atoms, 3×3×3 k-mesh, bands at 7 k-points, spin-polarised): 6.5 to 9.1 min each on 32 vCPUs (AMD EPYC).", "PBEsol+U single point, 2 runs (34 atoms, 8 k-points, spin-polarised): 19 to 71 s each on 4 vCPUs (AMD EPYC).", "PBEsol+U search for the lowest filling of the orbitals (34 atoms, 8 k-points, spin-polarised, light settings): 1.7 min on 4 vCPUs (AMD EPYC).", "Together these used 8.5 vCPU-hours."]}}